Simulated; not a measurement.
{"formula": "RbCeMnO4", "space_group": "Imma", "property": "magnetic ordering temperature, exchange couplings and magnons", "method": {"name": "r²SCAN+U (U = 1 eV on Ce and 1.7 eV on Mn) fit to collinear orders' energies, with a classical Monte Carlo", "program": "The DFT code and UppASD 6.0.2", "known_error": "On oxides and fluorides with a U it was mostly too low, and came within a quarter of the measured ordering temperature for 7 of 9 in our first test but only 1 of 11 in a second, where it gave 0.1 to 2 times the measured one, and it was far too high for a ferromagnetic iodide."}, "notes": ["These values belong to the calculated collinear order, which may well not be the real one, and another order would have others.", "The couplings are from the energies of collinear orders, with the relaxed crystal held. 13 runs were made, in cells of up to 28 atoms. The k-meshes have 48 to 96 points.", "The Curie–Weiss temperature is much rougher than an ordering temperature, and can have the wrong sign where couplings compete.", "A coupling's neighbours are the number of such pairs that an atom of its first site has, on average.", "With the same couplings, quantum spins S would have mean-field and Curie–Weiss temperatures (S + 1)/S times as large as these classical ones.", "With a U the couplings and magnons may still be too strong. Classical spins order too low, which can hide that in the temperature.", "The remaining notes are on the crystal's structure and ground state.", "In our tests on oxides, the gap in r²SCAN with a U missed measured ones by 0.5 eV on average, and was about as often too wide as too narrow.", "r²SCAN+U can choose the wrong magnetic order, or give one to a crystal that really has none."], "caution": "The crystal's structure or ground state is in some doubt; see the notes after the results.", "structure": {"cell": {"a": 6.802, "b": 7.547, "c": 8.73}, "sites": [["Rb", "4e", 0, 0.25, 0.6389], ["Ce", "4a", 0, 0, 0], ["Mn", "4c", 0.25, 0.25, 0.25], ["O", "8h", 0, 0.0671, 0.2404], ["O", "8i", 0.2033, 0.25, 0.0321]], "relaxed_in": "r²SCAN+U (U = 1 eV on Ce and 1.7 eV on Mn)", "starting_structure": "a calculated one from the Alexandria database"}, "values": {"curie_temperature_K": 31, "mean_field_temperature_K": 100, "curie_weiss_temperature_K": 100, "model_keeps_the_order": true, "magnon_bandwidth_meV": 27, "spin_wave_stiffness_meV_Å2": 14, "exchange_stiffness_pJ_per_m": 0.2, "mean_spins_with_what_they_induce_μB": {"Mn": 4.0}, "chief_couplings": [{"pair": "Mn–Mn", "distance_Å": 3.4, "neighbours": 2, "J_meV": 12.7}, {"pair": "Mn–Mn", "distance_Å": 5.77, "neighbours": 4, "J_meV": -0.01}, {"pair": "Mn–Mn", "distance_Å": 6.7, "neighbours": 4, "J_meV": 0.39}, {"pair": "Mn–Mn", "distance_Å": 6.8, "neighbours": 2, "J_meV": -0.5}]}, "ground_state": {"method": "r²SCAN+U", "program": "dft", "energy_above_hull_meV_per_atom": 264, "magnetic_order": "ferromagnetic", "kind_of_order_is_decided_in_this_method": false}, "notes_on_the_results": {"notes": ["They are fitted to E = −Σ J e·e over pairs of unit vectors, so a positive J favours parallel spins. There are 5 couplings, out to 6.8 Å, which take in those of longer bonds. Of the couplings, 1 is too small to tell from none, and taken as none. The fit misses the energies by 0.03 meV per spin, where those energies span 27 meV per spin.", "All of one atom's couplings add up to: Mn +25.9 meV.", "In the model this order is stable against every small turn, so no spiral, canting or other order lies lower.", "The magnons are from linear spin-wave theory without anisotropy. Their stiffness is the geometric mean of three principal values that run from 5.4 to 66 meV Å².", "The remaining notes are on the crystal's structure and ground state.", "The magnetic order is undecided, since the lowest states are too close to rank with confidence.", "The gap depends on the order: in r²SCAN+U and on the same k-points, another state, with opposed spins and no net moment, has a gap that is 0.10 eV wider."]}, "run_times": {"this_property": ["r²SCAN+U single point, 12 runs (spin-polarised): from 11 s (14 atoms, 96 k-points) to 1.8 min (28 atoms, 48 k-points) on 16 vCPUs, summing to 10 min.", "r²SCAN+U single point (14 atoms, 96 k-points, spin-polarised): 49 s on 4 vCPUs (Intel Xeon).", "UppASD, classical Heisenberg Monte Carlo temperature scan with the model's ground state and spin waves (2 spins and 12 couplings per cell, supercells of some thousands of spins): 20 s on 16 vCPUs (AMD EPYC).", "Together these used 2.8 vCPU-hours."]}}